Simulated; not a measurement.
{"formula": "SrAl3(BO3)4", "space_group": "R32", "property": "band gap and magnetic moments under pressure", "method": {"name": "r²SCAN, from cells of slightly less and more volume with the shape and atoms relaxed, at 0 K", "program": "dft", "known_error": "In our tests of r²SCAN on nine mostly stiff crystals without moments, the gap's dE/d ln V was on average 1.0 eV from the measured one and its dE/dP 7 meV per GPa, though a soft crystal's error per GPa can be many times that, and those tests say nothing of a magnet's slopes."}, "notes": ["The remaining notes are on the crystal's structure and ground state.", "By the formula's charges, its anions' p bands have holes, which r²SCAN tends to spread too far. A real crystal would probably trap those, on single anions or between two, and so have a wider gap.", "r²SCAN can choose the wrong magnetic order, or give one to a crystal that really has none."], "caution": "Some of these results are doubtful; see the notes after them.", "values": {"gap_slope_with_pressure_meV_per_GPa": -2.5, "gap_slope_with_log_volume_eV": 0.42, "least_direct_gap_slope_with_log_volume_eV": 0.46, "log_moment_slope_with_log_volume": 0.15, "hydrostatic_bulk_modulus_GPa": 167}, "structure": {"cell": {"a": 9.328, "c": 7.45}, "sites": [["Sr", "3a", 0, 0, 0], ["Al", "9d", 0.5585, 0, 0], ["B", "3b", 0, 0, 0.5], ["B", "9e", 0.4394, 0, 0.5], ["O", "9e", 0.589, 0, 0.5], ["O", "9e", 0.8519, 0, 0.5], ["O", "18f", 0.0361, 0.2256, 0.1982]], "relaxed_in": "r²SCAN", "starting_structure": "a calculated one from the Alexandria database"}, "ground_state": {"method": "r²SCAN", "program": "dft", "energy_above_hull_meV_per_atom": 64, "band_gap_eV": 0.11, "magnetic_order": "ferromagnetic", "kind_of_order_is_decided_in_this_method": false}, "notes_on_the_results": {"notes": ["With 1% less and more volume (steps of 0.01 in ln V), and the shape and atoms relaxed, in the same magnetic order, the pressure changes by +1.71 and −1.64 GPa, which is a bulk modulus of 167 GPa. Each 1% of volume changes a by 0.20% and c by 0.60%.", "The r²SCAN gap changes by −4 meV when squeezed and by +4 meV when stretched, so dE/d ln V is 0.42 eV and dE/dP is −2.5 meV per GPa.", "The least direct gap changes by −5 meV when squeezed and by +5 meV when stretched, so its dE/d ln V is 0.46 eV and its dE/dP is −2.7 meV per GPa.", "The integral of the spin density's size, which is 0.06 μB per atom, changes by −0.15% when squeezed and by +0.15% when stretched, so d ln m/d ln V is 0.15. The net moment doesn't change.", "A slope of under 1 eV in the volume is within the method's error, so even its sign is unsure.", "The remaining notes are on the crystal's structure and ground state.", "The magnetic order is undecided, since a rougher run with opposed spins, which are slight within the atomic spheres, ended near or below parallel spins and wasn't followed up."]}, "run_times": {"this_property": ["r²SCAN relaxation in a fixed cell, 5 runs (20 atoms, 208 k-points, spin-polarised): from 13 s (1 step) to 28 s (5 steps) on 16 vCPUs (AMD EPYC), summing to 1.7 min.", "r²SCAN single point with band energies, 3 runs (20 atoms, 208 k-points, spin-polarised): from 25 s (bands at 107 k-points) to 36 s (bands at 106 k-points) on 16 vCPUs (AMD EPYC), summing to 91 s.", "Together these used 51 vCPU-minutes."]}}